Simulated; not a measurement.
{"formula": "Rb2NiHCl6", "space_group": "C2/m", "property": "magnetic ground state among collinear orders", "method": {"name": "r²SCAN+U+rVV10 (U = 2.4 eV on Ni)", "program": "dft", "known_error": "On oxides and halides with a U in our tests, it told rightly whether a magnet has a net moment or is an antiferromagnet in 158 of 184, missed measured ordered moments by 0.3 μB on average, and gave an order to 10 of 11 that really have none. Its competing phases and elements may have used any of our builds. Put on one zero, their energies agreed within 0.13 meV per atom in nine of ten, but about one magnetic run in fifty ended in another state."}, "notes": ["The moments are spins alone, and a site's is that within a sphere whose radius is about 0.4 of its atom's shortest bond.", "A label such as Cl2 counts that element's sites, in the structure's order.", "In our tests on five chlorides and bromides, the gap in r²SCAN with a U was up to 1.5 eV too narrow.", "With a U, an order of the d orbitals can distort a crystal far more than it really does."], "caution": "Some of these results are doubtful; see the notes after them.", "values": {"magnetic_order": "antiferromagnetic", "kind_of_order_is_decided_in_this_method": true, "net_moment_μB_per_formula_unit": 0.0, "site_moments_μB": {"Ni": [1.16, -1.16], "Cl2": [0.05, -0.05]}, "list_of_orders": [{"order": "the ground state's order (spins opposed in half of the Ni–Ni pairs at 6.77 Å and half at 7.41 Å)", "energy_meV_per_magnetic_atom": -14.8}, {"order": "spins opposed in all of the Ni–Ni pairs at 6.77 Å and none at 7.41 Å", "energy_meV_per_magnetic_atom": -1.7}, {"order": "spins opposed in half of the Ni–Ni pairs at 6.77 Å and all at 7.41 Å", "energy_meV_per_magnetic_atom": -0.6}, {"order": "parallel spins", "energy_meV_per_magnetic_atom": 0}]}, "structure": {"cell": {"a": 11.129, "b": 7.161, "c": 7.736, "beta": 130.33}, "sites": [["Rb", "4i", 0.2418, 0, 0.7144], ["Ni", "2a", 0, 0, 0], ["H", "2d", 0, 0.5, 0.5], ["Cl", "4i", 0.3174, 0, 0.3498], ["Cl", "8j", 0.0233, 0.2175, 0.8203]], "relaxed_in": "r²SCAN+U+rVV10 (U = 2.4 eV on Ni)", "starting_structure": "a calculated one from the Alexandria database"}, "ground_state": {"method": "r²SCAN+U+rVV10", "program": "dft", "energy_above_hull_meV_per_atom": 78}, "notes_on_the_results": {"notes": ["By their coarse meshes of k-points, the list's energies can be several meV off.", "The crystal's relaxation began in space group I4/mmm with 10 atoms in the primitive cell, and didn't keep that symmetry.", "Spins are opposed in all of the Ni–Ni pairs at 6.62 Å and in none at 6.92 Å. With its spins parallel, the net moment is 1.00 μB per formula unit, which counts the spin outside the spheres too.", "This is the lowest state found from five collinear starts. The list's distances and energies, per Ni, are from rougher runs with fewer k-points, on the structure to which parallel spins first relaxed. With the two compared states relaxed and with the full k-points, this state lies 11.2 meV per Ni below parallel spins. The list leaves out the state without moments, which lies at +765.", "Parallel spins gain 17.6 meV per Ni by a distortion that changes the crystal's symmetry, to which an opposed order led, and the comparison allows for that.", "The electrons with a U may settle in several states, and this is the lowest that a search found in this cell. The orbitals with a U have less symmetry than the starting structure, and the atoms were free to follow."]}}